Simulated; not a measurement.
{"formula": "KCaF3", "space_group": "Pnma", "property": "point defect", "of": {"defect": "Li on Ca's site"}, "method": {"name": "r²SCAN supercell at one k-point, searched from several starting structures in PBEsol, corrected for its size, and set against HSE06's band edges", "program": "VASP 6.6.1, with our DFT code for the band edges and the permittivity, and pydefect 0.10.1 for the correction", "known_error": "Twenty-four acceptors' levels were 0.26 eV from measured ones on average, and mostly too deep; formation energies were 0.5 eV off for Schottky and Frenkel pairs, nearly all in halides, and a like calculation of neutral oxygen vacancies was 0.8 eV off."}, "notes": ["Charges from +3 to −1 were calculated, in a supercell of 80 atoms whose images lie 12.2 Å apart. There, at one mean-value k-point, away from Γ, VASP relaxed 19 defect structures with PBEsol, and then, with r²SCAN, the best at each charge that the defect held. A relaxation stops, often at its first step in the second functional, once it is predicted to gain under 4 meV more in the first or 8 meV in the second, and that gain is counted. One that runs out of steps may have up to 50 meV left. The size correction (after Kumagai and Oba) uses a static permittivity of 7.2 to 10.0 by axis.", "Only the nearest neighbours are listed, so longer bonds may be left out.", "The remaining notes are on the crystal's structure and ground state.", "The gap of a halide in r²SCAN is typically 25 to 35% too narrow, by our tests."], "caution": "Some of these results are doubtful; see the notes after them.", "structure": {"cell": {"a": 6.227, "b": 8.697, "c": 6.113}, "sites": [["K", "4c", 0.0422, 0.25, 0.4891], ["Ca", "4a", 0, 0, 0], ["F", "4c", 0.4719, 0.25, 0.5831], ["F", "8d", 0.2096, 0.5443, 0.708]], "relaxed_in": "r²SCAN", "starting_structure": "a calculated one from the Materials Project"}, "values": {"stable_charges": null, "transition_levels": null, "formation_energy_with_fermi_level_at_valence_band_top_eV": null, "formation_energy_with_fermi_level_in_mid_gap_eV": null}, "ground_state": {"method": "r²SCAN", "program": "our DFT code", "energy_above_hull_meV_per_atom": 1, "magnetic_order": "none"}, "notes_on_the_results": {"notes": ["The band edges are HSE06's, by our DFT code, 9.0 eV apart. Aligned by the mean electrostatic potential, HSE06's valence-band top lies 1.04 eV below r²SCAN's, and its conduction-band bottom 0.26 eV above r²SCAN's, whose gap is 7.66 eV with the supercell's settings. Unless it is said below, a deep level stays put while those edges move, so its depth changes by that edge's shift.", "The defect's levels aren't settled, since at a charge of +2 and +1 a run didn't finish or didn't settle.", "The study goes on without counting those runs of the defect, so none of the numbers below is settled. That leaves no calculated state at a charge of +2, though one there may be stable. It may lie far lower, so any formation energy below may be far too high, and any charge beyond those that were calculated is a guess. As the Fermi level rises through the gap, the defect's charge goes from 0 to −1. (0/−1) lies 3.02 eV above the valence-band top and 5.94 eV below the conduction-band bottom: its hole traps itself on a pair of F that were 3.02 Å apart. That comes from the closed shell's own orbital, counted from the band edge, which avoids the self-interaction that spreads such a carrier. This level moves with that edge, so HSE06's shift is no part of its depth. A missing state could only deepen the acceptor level.", "At a charge of −1, it has 6 F at 2.13 to 2.21 Å, where Ca had 6 F at 2.24 Å. At a charge of 0 the defect has the trapped hole. It is shared by two F, which close from 3.02 to 2.04 Å and hold 52% and 45% of its orbital.", "Formation energy, not settled: −0.93 eV with the Fermi level in mid-gap (0.53 eV at the valence-band top and −5.42 eV at the conduction-band bottom), under the conditions of growth that favour the defect most, with chemical potentials, counted from the elements at 0 K, of −5.25 eV for Li and −10.55 eV for Ca, in equilibrium with F₂ gas at 1000 K and 1 bar, solid CaF₂ from the Materials Project and solid LiF from the Materials Project. Where the energy is below zero, the defect would form until it had moved the Fermi level. These energies put the crystal 1 meV per atom above its competing phases of other formulas, which is within the functional's error, so it is taken as level with them, which narrows the chemical potentials' range or fixes them.", "At a charge of 0 the defect can capture an electron from the conduction-band bottom, which frees 5.94 eV. Its luminescence isn't settled, since its levels aren't, so these numbers are only for information. The atoms then move, by 5.5 amu^½ Å in mass-weighted distance, and give 2.86 eV to phonons, so the emission peaks at 3.09 eV. Of that relaxation, 0.64 eV is the correction for the cell's size, mostly for the ions' polarisation beyond it. The motion and its forces are only those within the cell. By the forces that set off that motion, the phonons' mean energy is 50 meV, and so the Huang–Rhys factor is 58. That makes the band 0.89 eV wide at half its height in the cold, and 1.03 eV at 300 K. The two states' parabolas cross 0.83 eV up, which is the classical barrier to capture without light. Any error in HSE06's gap passes into these energies.", "At a charge of +2 and +1 at least one starting structure didn't settle, or rearranged the whole cell, and is left out.", "These further numbers aren't settled. A state at a charge of +1 isn't counted, since this method can't put a further, loosely held hole on the same footing as the trapped first one. If it is counted, then by r²SCAN's own states, at +3, +2, +1, 0 and −1, without the trapped one, (+1/0) lies 0.99 eV above the valence-band top.", "The remaining notes are on the crystal's structure and ground state.", "Learned potentials relaxed some other structures of this formula and put them higher, and DFT didn't calculate them, so one may still be lower."]}, "run_times": {"this_property": ["Our DFT code, r²SCAN single point (20 atoms, 36 k-points): 8 s on 4 vCPUs (AMD EPYC).", "Our DFT code, HSE06 single point with band energies (20 atoms, 3×3×3 k-mesh, bands at 2 k-points): 80 s on 16 vCPUs (AMD EPYC).", "Our DFT code, r²SCAN single point with band energies (20 atoms, 64 k-points, bands at 4 k-points): 18 s on 4 vCPUs (AMD EPYC).", "Our DFT code, r²SCAN DFPT Γ-point phonons, permittivity and Born charges with their ground state (20 atoms, 36 k-points, further k-points of its own for the field's response): 34 s on 16 vCPUs (AMD EPYC).", "pydefect, finite-size charge corrections, 24 runs: 2 to 3 s each on 4 vCPUs, summing to 55 s.", "Its runs, timed or not, include those on the perfect crystal, and any on an element, but not those behind its hull of competing phases."]}}